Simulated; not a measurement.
{"formula": "GeS", "space_group": "P2_1/m", "property": "point defect", "of": {"defect": "N on S's site"}, "method": {"name": "r²SCAN+rVV10 supercell at one k-point, searched from several starting structures in PBEsol, corrected for its size, and set against HSE06's band edges", "program": "VASP 6.6.1, with our DFT code for the band edges and the permittivity, and pydefect 0.10.1 for the correction", "known_error": "Twenty-four acceptors' levels were 0.26 eV from measured ones on average, and mostly too deep; formation energies were 0.5 eV off for Schottky and Frenkel pairs, nearly all in halides, and a like calculation of neutral oxygen vacancies was 0.8 eV off."}, "notes": ["Charges from +1 to −1 were calculated, in a supercell of 48 atoms whose images lie 10.6 Å apart. There, at one mean-value k-point, away from Γ, VASP relaxed ten defect structures with PBEsol, and then, with r²SCAN+rVV10, the best at each charge that the defect held. A relaxation stops, often at its first step in the second functional, once it is predicted to gain under 4 meV more in the first or 8 meV in the second, and that gain is counted. One that runs out of steps may have up to 50 meV left. The size correction (after Kumagai and Oba) uses a static permittivity of 10 to 40 by axis.", "N₂ is taken as no richer than at 1000 K and 1 bar, and all else is at 0 K.", "Only the nearest neighbours are listed, so longer bonds may be left out."], "caution": "Some of these results are doubtful; see the notes after them.", "structure": {"cell": {"a": 4.495, "b": 3.636, "c": 5.639, "beta": 110.66}, "sites": [["Ge", "2e", 0.2421, 0.25, 0.389], ["S", "2e", 0.1326, 0.25, 0.7771]], "relaxed_in": "r²SCAN+rVV10", "starting_structure": "a calculated one from the Alexandria database"}, "values": {"host_band_gap_eV": 0.47, "stable_charges": [0, -1], "transition_levels": [{"charges": "0/-1", "above_valence_band_eV": 0.01, "below_conduction_band_eV": 0.46, "kind": "shallow acceptor"}], "formation_energy_with_fermi_level_at_valence_band_top_eV": {"0": 1.71, "-1": 1.72}, "formation_energy_with_fermi_level_in_mid_gap_eV": 1.48, "growth_for_these_energies": {"favours_the_defect": "most", "chemical_potentials_from_elements_at_0_K_eV": {"N": -1.03, "S": -0.6}, "in_equilibrium_with": ["the phases into which the crystal would decompose, in its place", "elemental Ge", "N₂ gas at 1000 K and 1 bar", "solid GeS₂ from the Materials Project"]}}, "ground_state": {"method": "r²SCAN+rVV10", "program": "our DFT code", "energy_above_hull_meV_per_atom": 50, "magnetic_order": "none"}, "notes_on_the_results": {"notes": ["The perfect crystal gains by a distortion that a defect or a carrier set off in another calculation, so it is probably unstable at 0 K, and these numbers are for the undistorted form.", "Aligned by the mean electrostatic potential, HSE06's valence-band top lies 0.11 eV below r²SCAN+rVV10's, and its conduction-band bottom 0.18 eV above r²SCAN+rVV10's, whose gap is 0.18 eV with the supercell's settings. Unless it is said below, a deep level stays put while those edges move, so its depth changes by that edge's shift.", "The level (0/−1) is shallow: no deeper state of its hole was found by a search that began in PBEsol, and a hydrogen-like model with a calculated band mass of 0.21 free-electron masses binds it by under 0.01 eV.", "At a charge of −1, it has 4 Ge at 2.02 to 2.07 Å, where S had 3 Ge at 2.42 Å, and lies 0.6 Å off the site, and one Ge atom has moved 1.3 Å towards the defect's site.", "These energies put the crystal 50 meV per atom above its competing phases of other formulas, so it is taken as level with them, which narrows the chemical potentials' range or fixes them.", "With the Fermi level at the valence-band top, the formation energy is 2.38 eV at a charge of +1. By these runs that charge is never stable, and in a larger cell the defect may not keep it.", "The remaining notes are on the crystal's structure and ground state.", "Another structure of this formula, a measured one (COD 2107064) in space group Pnma, whose strongest bonds, judged by their lengths, form layers, lies 30 meV per atom below the crystal.", "In r²SCAN+rVV10, a gap as narrow as this crystal's is often half the real one, or less."]}, "run_times": {"this_property": ["Our DFT code, r²SCAN single point, 2 runs (4 atoms): 4 s (96 k-points) and 8 s (420 k-points) on 4 vCPUs (AMD EPYC).", "Our DFT code, r²SCAN single point with band energies, 4 runs (4 atoms, 270 k-points): from 5 s (bands at 20 k-points) to 10 s (bands at 390 k-points) on 4 vCPUs (AMD EPYC), summing to 29 s.", "Our DFT code, HSE06 single point with band energies, 3 runs (4 atoms, 180 k-points): from 54 s (bands at 5 k-points) to 69 s (bands at 10 k-points) on 16 vCPUs (AMD EPYC), summing to 3.0 min.", "Our DFT code, r²SCAN single point with band energies (4 atoms, 200 k-points, bands at 4 k-points): 6 s on 4 vCPUs (AMD EPYC).", "Our DFT code, r²SCAN DFPT Γ-point phonons, permittivity and Born charges with their ground state (4 atoms, 420 k-points, further k-points of its own for the field's response): 32 s on 16 vCPUs (AMD EPYC).", "pydefect, finite-size charge corrections, 8 runs: 2 s each on 4 vCPUs, summing to 16 s.", "Its runs, timed or not, include those on the perfect crystal, and any on an element, but not those behind its hull of competing phases."]}}